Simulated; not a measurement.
{"formula": "BaW2O6(TeO3)", "space_group": "Pnma", "property": "spin–orbit splittings at the band edges", "method": {"name": "r²SCAN with spin–orbit coupling", "program": "dft", "known_error": "In our tests on 11 semiconductors with no atom heavier than tellurium, r²SCAN's split-off energies were typically 5% under the measured ones (in Carrier and Wei, arXiv:cond-mat/0403409), while its gaps are usually too narrow, and its spin splittings have had only one test against measurement (Sakano et al., arXiv:1205.3005)."}, "notes": ["The bands, and so the gap, were made self-consistent with spin–orbit coupling, with no atom moved.", "The crystal has an inversion, which with time reversal keeps every level twofold, so no band's spins are split.", "Coordinates of k are in the reciprocal axes of the conventional cell.", "The remaining notes are on the crystal's structure and ground state.", "In a wide-gap oxide of Ti, V, Nb, Ta, Mo or W, the gap in r²SCAN is typically 0 to 15% below the measured edge of absorption, by our tests.", "With spin–orbit coupling a gap in r²SCAN is usually too narrow, so it needn't be nearer the real one than the gap without."], "caution": "Some of these results are doubtful; see the notes after them.", "structure": {"cell": {"a": 14.033, "b": 5.594, "c": 9.883}, "sites": [["Ba", "4c", 0.1071, 0.25, 0.0579], ["W", "4c", 0.1721, 0.25, 0.4512], ["W", "4c", 0.4796, 0.25, 0.7702], ["Te", "4c", 0.3681, 0.25, 0.2007], ["O", "4c", 0.0694, 0.25, 0.5691], ["O", "4c", 0.2442, 0.25, 0.2749], ["O", "4c", 0.441, 0.25, 0.5984], ["O", "8d", 0.0825, 0.0016, 0.8078], ["O", "8d", 0.087, 0.002, 0.332], ["O", "8d", 0.2348, 0.0094, 0.5209]], "relaxed_in": "r²SCAN", "starting_structure": "a calculated one from the Materials Cloud three-dimensional crystals database, as copied in the data set Massive Atomic Diversity"}, "values": {"r²SCAN_gap_without_the_coupling_eV": 3.35, "r²SCAN_gap_with_the_coupling_eV": 3.24, "valence_top_at": "near k = (0, 0.25, 0)", "conduction_bottom_at": "Γ", "valence_spin_splitting_meV": 0, "valence_spin_splitting_coefficient_α_eV_Å": 0, "conduction_spin_splitting_meV": 0, "conduction_spin_splitting_coefficient_α_eV_Å": 0}, "ground_state": {"method": "r²SCAN", "program": "dft", "energy_above_hull_meV_per_atom": 0, "magnetic_order": "none"}, "notes_on_the_results": {"notes": ["Without the coupling, the conduction edge at Γ has three levels within 143 meV. With it, the second pair of levels there lies 49 meV higher than the first, and the third 209 meV higher. The closest fit to one threefold level has a split-off energy of 130 meV, with the reverse of the coupling's sign in p orbitals. That doesn't count as a value, since without the coupling another level lies only 41 meV beyond them, and may be among those pairs.", "Without the coupling, the valence edge isn't a threefold level that lies clear of the other bands, so it gets no split-off energy.", "The remaining notes are on the crystal's structure and ground state.", "The ground state's band edges weren't searched for again with spin–orbit coupling, so its gap with that may be too wide."]}, "run_times": {"this_property": ["r²SCAN+SOC single point with band energies (52 atoms, 16 k-points, with a search for the band edges over many further k-points): 59 s on 16 vCPUs (AMD EPYC)."]}}